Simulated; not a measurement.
{"formula": "HfZr3O8", "space_group": "I-42m", "property": "Seebeck coefficient against doping and temperature", "of": {"carriers": "electrons"}, "method": {"name": "Boltzmann equation at a constant relaxation time, on HSE06's bands with spin–orbit coupling, as our own script fitted them to its levels and r²SCAN's", "program": "The DFT code and BoltzTraP2 26.3.1"}, "notes": ["BoltzTraP2 interpolated the bands from 221 k-points that symmetry leaves distinct, and misses further points near the edges by about 3 meV.", "Each mass is that of one parabolic band with as many electrons and the same conductivity or Seebeck coefficient.", "The values without an axis are for grains of all orientations side by side.", "While one sign of carrier conducts, the coefficient depends on how the relaxation time changes with energy, and not on its length. The second set of values has scattering in proportion to the density of states, which in doped crystals missed measurements by more, nearly always falling short, and sometimes had the wrong sign.", "Doping only moves the Fermi level in the static crystal's bands, which is crude at 10²¹ per cm³. Phonon drag and polarons are left out, and whether the crystal can be so doped or so heated isn't calculated.", "The remaining notes are on the crystal's structure and ground state.", "The gap in r²SCAN is typically 20 to 30% too narrow, by our tests."], "caution": "Some of these results are doubtful; see the notes after them.", "values": {"net_doping_per_cm3": [1e+18, 1e+19, 1e+20, 1e+21], "seebeck_coefficient_microvolt_per_K": {"300 K": [-488, -292, -120, -52], "600 K": [-588, -391, -206, -108], "900 K": [-676, -478, -290, -156]}, "seebeck_coefficient_with_scattering_by_density_of_states_microvolt_per_K": {"300 K": [-434, -241, -81, 32], "600 K": [-524, -327, -142, 6], "900 K": [-584, -386, -194, -30]}, "seebeck_coefficient_by_axis_microvolt_per_K": {"a": {"300 K": [-487, -292, -120, -54], "600 K": [-589, -392, -207, -112], "900 K": [-678, -481, -292, -160]}, "c": {"300 K": [-489, -294, -121, -38], "600 K": [-585, -388, -202, -82], "900 K": [-660, -462, -272, -129]}}, "conductivity_over_relaxation_time_1e18_per_ohm_m_s": {"300 K": [0.032, 0.32, 3.0, 22], "600 K": [0.029, 0.29, 2.7, 20], "900 K": [0.023, 0.23, 2.2, 17]}, "conductivity_over_relaxation_time_by_axis_1e18_per_ohm_m_s": {"a": {"300 K": [0.041, 0.41, 3.9, 29], "600 K": [0.037, 0.37, 3.6, 26], "900 K": [0.03, 0.3, 2.9, 22]}, "c": {"300 K": [0.013, 0.13, 1.2, 8.8], "600 K": [0.012, 0.12, 1.1, 7.4], "900 K": [0.0091, 0.091, 0.87, 5.9]}}, "fermi_level_above_the_conduction_band_bottom_eV": {"300 K": [-0.08, -0.02, 0.07, 0.29], "600 K": [-0.22, -0.1, 0.04, 0.25], "900 K": [-0.4, -0.22, -0.03, 0.2]}, "conductivity_mass_in_electron_masses": {"300 K": [0.89, 0.89, 0.93, 1.3], "600 K": [0.98, 0.98, 1.0, 1.4], "900 K": [1.2, 1.2, 1.3, 1.7]}, "seebeck_mass_in_electron_masses": {"300 K": [0.96, 0.96, 0.97, 1.8], "600 K": [1.0, 1.0, 1.1, 2.0], "900 K": [1.4, 1.4, 1.5, 2.2]}, "highest_power_factor_over_relaxation_time_1e10_W_per_m_K2_s": {"300 K": 6.0, "600 K": 23, "900 K": 41}, "doping_at_that_power_factor_per_cm3": {"300 K": 1e+21, "600 K": 1e+21, "900 K": 1e+21}, "seebeck_coefficient_at_that_power_factor_microvolt_per_K": {"300 K": -52, "600 K": -108, "900 K": -156}, "with_a_coefficient_of_at_least_100_microvolt_per_K": {"highest_power_factor_over_relaxation_time_1e10_W_per_m_K2_s": {"300 K": 4.4}, "doping_at_that_power_factor_per_cm3": {"300 K": 8e+19}, "seebeck_coefficient_at_that_power_factor_microvolt_per_K": {"300 K": -137}}, "gap_of_these_bands_eV": 5.83}, "structure": {"cell": {"a": 5.084, "c": 10.444}, "sites": [["Hf", "2a", 0, 0, 0], ["Zr", "2b", 0, 0, 0.5], ["Zr", "4d", 0, 0.5, 0.25], ["O", "8i", 0.2487, 0.2487, 0.098], ["O", "8i", 0.2501, 0.2501, 0.8487]], "relaxed_in": "r²SCAN", "starting_structure": "an ordered model of a disordered alloy, made by putting other elements into a structure from the Materials Project or the Crystallography Open Database and relaxing it with the learned potential PET-OMat"}, "ground_state": {"method": "r²SCAN", "program": "dft", "energy_above_hull_meV_per_atom": 32, "magnetic_order": "none"}, "notes_on_the_results": {"notes": ["The bands are r²SCAN's, corrected by a fit to HSE06's own levels at 38 k-points. Near the edges the fit misses a point that is left out of it by about 4 meV, on average.", "The bands have a gap of 5.83 eV, against a gap of 4.72 eV in r²SCAN with spin–orbit coupling.", "Within 0.3 eV of their bottom, the conduction bands have minima at Γ (one valley).", "The highest power factor is sought among the dopings of 10¹⁷ to 10²¹ per cm³ that give the coefficient the carriers' own sign, and leave the Fermi level within 0.5 eV of the gap. At 300, 600 and 900 K it is still rising at one of those limits. At 300 K its coefficient is under 100 μV/K in size, so the carriers' own conduction of heat would leave a poor thermoelectric."], "on_the_method": {"known_error": "In our only tests with gaps over 1 eV in r²SCAN, on three oxides and TiCoSb, whose gaps reach 2.2 eV, it fell short of all 14 measured coefficients, typically by a third."}}, "run_times": {"this_property": ["r²SCAN+SOC single point with band energies, 5 runs (12 atoms, 75 k-points): from 8 s (bands at 21 k-points) to 21 s (bands at 86 k-points) on 16 vCPUs (AMD EPYC), summing to 78 s.", "r²SCAN+SOC single point with band energies (12 atoms, 75 k-points, bands at 8 k-points): 24 s on 4 vCPUs (Intel Xeon).", "Gaussian-process model of a hybrid's correction to the bands, 3 runs: 2 to 3 s each on 4 vCPUs (AMD EPYC), summing to 7 s.", "HSE06+SOC single point with band energies, 2 runs (12 atoms, 32 k-points, light settings): 79 s (bands at 12 k-points) and 98 s (bands at 18 k-points) on 16 vCPUs (AMD EPYC).", "BoltzTraP2, band interpolation and Boltzmann transport (12 atoms, 34 bands, 221 irreducible k-points): 11 s on 4 vCPUs (AMD EPYC).", "BoltzTraP2, band interpolation and search for valleys (12 atoms, 34 bands, 221 irreducible k-points): 4 s on 4 vCPUs (AMD EPYC).", "Together these used 71 vCPU-minutes."]}}